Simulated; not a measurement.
{"formula": "Fr6I5Cl", "space_group": "C2/m", "property": "electric field gradients and quadrupole couplings", "method": {"name": "r²SCAN+rVV10", "program": "dft", "known_error": "In our tests on 74 crystals, 83 quadrupole couplings of various elements lay typically 10% from the measured ones, and within 25% four times in five, though small ones can be far off."}, "notes": ["The gradients are for atoms at rest. Vzz is the tensor's principal value of largest size. A coupling is the size of eQVzz/h, for the isotope's tabulated quadrupole moment Q (Stone, IAEA, INDC(NDS)-0833, 2021). A site's number counts its element's sites in the structure's order.", "Spin–orbit coupling is left out, which can move the gradients at and beside I. In our tests it moved some heavy elements' by next to nothing, and Bi's in Bi₂Se₃ by over half.", "We haven't compared a gradient at Fr1 and Fr2 with measurement, so the known error doesn't cover it.", "The remaining notes are on the crystal's structure and ground state.", "Nearly all the compounds of Fr from which the hull is built are copies of like elements' compounds, so a missing competing phase is likelier than usual.", "The gap of a halide in r²SCAN+rVV10 is typically 25 to 35% too narrow, by our tests.", "With spin–orbit coupling a gap in r²SCAN+rVV10 is usually too narrow, so it needn't be nearer the real one than the gap without."], "caution": "Some of these results are doubtful; see the notes after them.", "values": {"sites": {"Fr1": {"Vzz_1e21_V_per_m2": -2.87, "asymmetry": 0.89}, "Fr2": {"Vzz_1e21_V_per_m2": 2.28, "asymmetry": 0.79}, "I1": {"Vzz_1e21_V_per_m2": -2.69, "asymmetry": 0.71, "isotope": "127I", "quadrupole_coupling_size_MHz": 44.7, "highest_NQR_line_MHz": 12.4}, "I2": {"Vzz_1e21_V_per_m2": -1.66, "asymmetry": 0.05, "isotope": "127I", "quadrupole_coupling_size_MHz": 27.6, "highest_NQR_line_MHz": 8.29}, "I3": {"Vzz_1e21_V_per_m2": -1.51, "asymmetry": 0.04, "isotope": "127I", "quadrupole_coupling_size_MHz": 25.1, "highest_NQR_line_MHz": 7.54}, "Cl": {"Vzz_1e21_V_per_m2": 0.27, "asymmetry": 0.11, "Vzz_axis": "at 78° to its shortest bond (to Fr)", "isotope": "35Cl", "quadrupole_coupling_size_MHz": 0.527, "highest_NQR_line_MHz": 0.264}}}, "structure": {"cell": {"a": 9.423, "b": 16.322, "c": 9.414, "beta": 109.61}, "sites": [["Fr", "4i", 0.2693, 0, 0.7446], ["Fr", "8j", 0.2349, 0.3429, 0.7367], ["I", "2a", 0, 0, 0], ["I", "4g", 0, 0.3241, 0], ["I", "4h", 0, 0.164, 0.5], ["Cl", "2d", 0, 0.5, 0.5]], "relaxed_in": "r²SCAN+rVV10", "starting_structure": "a guess, made by putting other elements into another crystal's structure, with its cell estimated from like compounds, by learned potentials and a fit to DFT's volumes"}, "ground_state": {"method": "r²SCAN+rVV10", "program": "dft", "energy_above_hull_meV_per_atom": 64, "magnetic_order": "none"}, "notes_on_the_results": {"notes": ["By Löwdin's projections, Cl's p orbital along the axis of Vzz holds 1.94 electrons, and the two across it 1.94 each on average. These counts move charge from anions to cations, so they compare only between sites with like neighbours, and to about 0.03 electron. In our tests an imbalance of under 0.2 electron followed the gradient poorly.", "Where the asymmetry is near 1, Vzz's sign and axis say little."]}, "run_times": {"this_property": ["r²SCAN+rVV10 single point with electric field gradients (12 atoms, 4×4×4 k-mesh): 43 s on 16 vCPUs (Intel Xeon).", "r²SCAN+rVV10 single point (12 atoms, 4×4×4 k-mesh): 39 s on 16 vCPUs (Intel Xeon).", "Together these used 22 vCPU-minutes."]}}